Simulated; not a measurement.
{"formula": "PdVTe4", "space_group": "Cm", "property": "relaxed structure and formation energy", "method": {"name": "r²SCAN+rVV10", "program": "dft", "known_error": "On layered crystals in our tests, it missed measured formation enthalpies by 0.08 eV per atom and volumes by 1.9% on average. Its competing phases and elements may have used any of our builds. Put on one zero, their energies agreed within 0.13 meV per atom in nine of ten, but about one magnetic run in fifty ended in another state."}, "notes": ["A learned potential took the relaxation's first steps, and DFT finished it. No distortion of lower symmetry was looked for, except any that an order of spins or orbitals brings, so the crystal may be unstable against one.", "The values with spin–orbit coupling rest on a further run, with no atom moved and the spins started along c. All the others leave it out.", "The hull is built from a list of measured and predicted phases of these elements, in the same method. Most of those were relaxed by a learned potential and then loosely by DFT, which in a few left the potential's cell as it was.", "In our tests the cohesive energies of 22 transition metals missed by 0.4 eV per atom on average, and a compound carries its elements' errors in proportion.", "The states at the Fermi level are averaged over about 0.1 eV.", "A label such as Te1 counts that element's sites, in the structure's order.", "The formation energy is relative to fcc Pd (ferromagnetic in r²SCAN+rVV10, unlike the real metal; the moments lower that metal by about 10 meV per Pd atom), bcc V and trigonal Te.", "Our list of phases has no other structure of this formula, so none was compared.", "r²SCAN+rVV10 can give a metal moments that are too large, or that the real one lacks, and can choose the wrong order."], "structure": {"cell": {"a": 13.533, "b": 3.884, "c": 6.398, "beta": 113.75}, "sites": [["Pd", "2a", 0, 0, 0], ["V", "2a", 0.4866, 0, 0.5815], ["Te", "2a", 0.0982, 0, 0.4632], ["Te", "2a", 0.3899, 0, 0.1095], ["Te", "2a", 0.6423, 0, 0.98], ["Te", "2a", 0.8467, 0, 0.5663]], "relaxed_in": "r²SCAN+rVV10", "before_relaxation": {"source": "a calculated one from the Alexandria database", "space_group": "Cm", "cell": {"a": 13.837, "b": 3.839, "c": 6.417, "beta": 113.04}, "sites": [["Pd", "2a", 0, 0, 0], ["V", "2a", 0.4883, 0, 0.5931], ["Te", "2a", 0.0975, 0, 0.4667], ["Te", "2a", 0.392, 0, 0.1233], ["Te", "2a", 0.6432, 0, 0.9815], ["Te", "2a", 0.8485, 0, 0.5713]]}}, "values": {"formation_energy_eV_per_atom": -0.354, "energy_above_hull_meV_per_atom": 93, "cohesive_energy_eV_per_atom": 3.59, "band_gap_eV": 0.0, "states_at_fermi_level_per_eV_per_atom": 0.41, "unenhanced_sommerfeld_coefficient_mJ_per_K2_per_mol_of_atoms": 0.96, "density_g_per_cm3": 7.2, "volume_Å3_per_atom": 25.66, "magnetic_order": "antiferromagnetic", "kind_of_order_is_decided_in_this_method": true, "net_moment_μB_per_formula_unit": 0.0, "formation_energy_with_spin_orbit_eV_per_atom": -0.353, "band_gap_with_spin_orbit_eV": 0.0, "states_at_fermi_level_with_spin_orbit_per_eV_per_atom": 0.42, "dimensions_of_bonding": 2, "is_polar": true, "nearest_neighbours_Å": {"V–Te": 2.57, "Pd–Te": 2.71}, "neighbours": {"Pd": "6 Te (3 at 2.71, 1 at 2.72 and 2 at 2.77 Å) and 2 V at 3.25 Å [PdTe₆ octahedron, angles 78 to 102°]", "V": "6 Te at 2.57 to 2.77 Å and 2 Pd at 3.25 Å [VTe₆ octahedron, angles 77 to 109°]", "Te1": "1 Pd at 2.72 Å and 2 V at 2.75 Å", "Te2": "2 Pd at 2.71 Å and 1 V at 2.77 Å", "Te3": "1 V at 2.57 Å and 2 Pd at 2.77 Å", "Te4": "2 V at 2.69 Å and 1 Pd at 2.71 Å"}, "shortest_distances_of_other_pairs_Å": {"Pd–Pd": 3.88, "V–V": 3.88}, "lowest_mixture_of_other_formulas": [{"formula": "PdTe2", "space_group": "P-3m1", "share_of_atoms": 0.5, "formation_energy_eV_per_atom": -0.349, "structure_is_from": "the Materials Project"}, {"formula": "VTe2", "space_group": "Pa-3", "share_of_atoms": 0.5, "formation_energy_eV_per_atom": -0.547, "structure_is_by_analogy": true}], "energy_above_that_mixture_meV_per_atom": 93}, "notes_on_the_results": {"notes": ["Through its 6 Te, Pd shares edges with 2 Pd and 4 V. Through its 6 Te, V shares edges with 4 Pd and 2 V.", "The strongest bonds, judged by their lengths, form layers, and the shortest contact between those is Te–Te at 3.66 Å."]}, "run_times": {"relaxation_and_ground_state": ["The learned potential PET-OMat, first guess at the structure, which DFT may not use (6 atoms): 8 s on 4 vCPUs (Intel Xeon).", "r²SCAN+rVV10 single point, 3 runs (6 atoms): from 13 s (192 k-points, light settings) to 23 s (192 k-points, spin-polarised, light settings) on 4 vCPUs (AMD EPYC), summing to 50 s.", "r²SCAN+rVV10 single point, 12 runs (spin-polarised, light settings): from 8 s (6 atoms, 240 k-points) to 71 s (24 atoms, 72 k-points) on 16 vCPUs (AMD EPYC), summing to 4.5 min.", "r²SCAN+rVV10 relaxation, 4 runs (spin-polarised): from 44 s (6 atoms, 240 k-points, 10 steps) to 73 s (12 atoms, 324 k-points, 7 steps) on 16 vCPUs (AMD EPYC), summing to 4.2 min.", "r²SCAN+rVV10 single point with band energies (12 atoms, 324 k-points, bands at 211 k-points, spin-polarised): 58 s on 16 vCPUs (AMD EPYC).", "r²SCAN+rVV10 single point with density of states (12 atoms, 70 k-points, 560-point k-mesh for the density of states, spin-polarised): 35 s on 16 vCPUs (AMD EPYC).", "r²SCAN+rVV10+SOC single point with density of states (12 atoms, 70 k-points, 560-point k-mesh for the density of states): 91 s on 16 vCPUs (AMD EPYC).", "Together these used 3.2 vCPU-hours."]}}